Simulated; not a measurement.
{"formula": "Y2TaNbGe2", "space_group": "P-4m2", "property": "electric field gradients and quadrupole couplings", "method": {"name": "r²SCAN", "program": "dft", "known_error": "In our tests on 74 crystals, none a known magnet or with a U, 83 quadrupole couplings lay typically 10% from the measured ones, but small ones can be far off, and in four salts with nearly degenerate d orbitals Fe's Mössbauer splittings were mostly 1.6 to 3 times too large."}, "notes": ["The gradients are for atoms at rest. Vzz is the tensor's principal value of largest size. A coupling is the size of eQVzz/h, for the isotope's tabulated quadrupole moment Q (Stone, IAEA, INDC(NDS)-0833, 2021).", "Spin–orbit coupling is left out, which can move the gradients at and beside Ta. In our tests it moved some heavy elements' by next to nothing, and Bi's in Bi₂Se₃ by over half.", "The gradients are those of the magnetic state, whose order, uneven filling of the orbitals or slight distortion can give a site a gradient or an asymmetry that the structure's symmetry forbids. Where it makes a site's atoms differ, the largest is given. An NQR line leaves out the hyperfine field of that order, which would split it.", "The remaining notes are on the crystal's structure and ground state.", "r²SCAN can give a metal moments that are too large, or that the real one lacks, and can choose the wrong order."], "caution": "Some of these results are doubtful; see the notes after them.", "structure": {"cell": {"a": 4.009, "c": 7.897}, "sites": [["Y", "2g", 0, 0.5, 0.3527], ["Ta", "1a", 0, 0, 0], ["Nb", "1b", 0.5, 0.5, 0], ["Ge", "2g", 0, 0.5, 0.7582]], "relaxed_in": "r²SCAN", "starting_structure": "a calculated one from the Open Quantum Materials Database"}, "values": {"sites": {"Y": {"Vzz_1e21_V_per_m2": -3.6, "asymmetry": 0.04}, "Ta": {"Vzz_1e21_V_per_m2": 5.84, "asymmetry": 0.0, "isotope": "181Ta", "quadrupole_coupling_size_MHz": 447, "highest_NQR_line_MHz": 95.9}, "Nb": {"Vzz_1e21_V_per_m2": 1.99, "asymmetry": 0.0, "Vzz_axis": "along c", "isotope": "93Nb", "quadrupole_coupling_size_MHz": 15.4, "highest_NQR_line_MHz": 2.57}, "Ge": {"Vzz_1e21_V_per_m2": 0.3, "asymmetry": 0.43, "isotope": "73Ge", "quadrupole_coupling_size_MHz": 1.4, "highest_NQR_line_MHz": 0.23}}}, "ground_state": {"method": "r²SCAN", "program": "dft", "energy_above_hull_meV_per_atom": 4, "magnetic_order": "ferromagnetic"}, "notes_on_the_results": {"notes": ["By Löwdin's projections, Nb's d orbitals hold 4.37 electrons, and dxy + dx²−y² − (dxz + dyz)/2 − dz² is +0.19, with z along the axis of Vzz. These counts move charge from anions to cations, so they compare only between sites with like neighbours, and to about 0.03 electron. A positive imbalance makes Vzz more positive, but uneven p orbitals, which aren't counted, often outweigh it.", "At Y, Ta and Ge, a coarser mesh of k-points may change the gradient by up to a quarter, or by 0.04 × 10²¹ V/m² where it is small."]}, "run_times": {"this_property": ["r²SCAN single point with electric field gradients, 2 runs (6 atoms, spin-polarised): 33 s (1,440 k-points) and 65 s (3,150 k-points) on 16 vCPUs (AMD EPYC).", "r²SCAN single point (6 atoms, 784 k-points, spin-polarised): 95 s on 4 vCPUs (AMD EPYC).", "Together these used 32 vCPU-minutes."]}}